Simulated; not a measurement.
{"formula": "Ca3Br5Cl", "space_group": "Cmmm", "property": "effective masses", "method": {"name": "r²SCAN+rVV10 without spin–orbit coupling or phonons, as the bare bands' conductivity masses, averaged over each edge's carriers at 300 K", "program": "The DFT code and BoltzTraP2 26.3.1", "known_error": "In our tests against HSE06 with spin–orbit coupling, r²SCAN's mean masses were 8% off for the electrons of 12 semiconductors and 13% off for the holes of nine, which were mostly too light."}, "notes": ["A carrier's mass is the harmonic mean over directions.", "The distance to the next band is the least at one k-point, among the states within 0.1 eV of the edge.", "A density-of-states mass gives the effective density of states at 300 K, and can lie under the conductivity mass where a band isn't parabolic.", "The remaining notes are on the crystal's structure and ground state.", "The gap of a halide in r²SCAN+rVV10 is typically 25 to 35% too narrow, by our tests."], "values": {"electron_mass_mₑ": 0.85, "electron_masses_by_direction_mₑ": {"along c": 0.55, "along a": 0.96, "along b": 1.5}, "electron_density_of_states_mass_mₑ": 0.86, "effective_density_of_conduction_states_at_300_K_per_cm3": 2e+19, "conduction_bottom_at": "Γ", "distance_to_the_next_conduction_band_eV": 0.04, "hole_mass_mₑ": 2.4, "hole_masses_by_direction_mₑ": {"along a": 1.5, "along c": 2.2, "along b": 6.7}, "hole_density_of_states_mass_mₑ": 2.1, "effective_density_of_valence_states_at_300_K_per_cm3": 7.8e+19, "valence_top_at": "Γ", "distance_to_the_next_valence_band_eV": 0.12}, "structure": {"cell": {"a": 9.581, "b": 28.035, "c": 4.304}, "sites": [["Ca", "2a", 0, 0, 0], ["Ca", "2c", 0.5, 0, 0.5], ["Ca", "4i", 0, 0.3407, 0], ["Ca", "4j", 0, 0.1695, 0.5], ["Br", "4g", 0.3014, 0, 0], ["Br", "4j", 0, 0.0671, 0.5], ["Br", "4j", 0, 0.2715, 0.5], ["Br", "8p", 0.1997, 0.1661, 0], ["Cl", "4j", 0, 0.4018, 0.5]], "relaxed_in": "r²SCAN+rVV10", "starting_structure": "a calculated one from the Alexandria database"}, "ground_state": {"method": "r²SCAN+rVV10", "program": "dft", "energy_above_hull_meV_per_atom": 15, "magnetic_order": "none"}, "run_times": {"this_property": ["r²SCAN+rVV10 single point with band energies, 5 runs (18 atoms, 18 k-points): from 6 s (bands at 24 k-points) to 48 s (bands at 320 k-points) on 16 vCPUs, summing to 2.3 min.", "BoltzTraP2, band interpolation and Boltzmann transport (18 atoms, 11 bands, 254 irreducible k-points): 3 s on 4 vCPUs (AMD EPYC).", "Together these used 38 vCPU-minutes."]}}